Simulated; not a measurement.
{"formula": "CuAuSe4", "space_group": "P2_1/m", "property": "point defect", "of": {"defect": "interstitial H"}, "method": {"name": "DD-RSH-CAM supercell at one k-point, with the atoms held where r²SCAN left them after a search in PBEsol, and corrected for its size", "program": "VASP 6.6.1, with our DFT code for the band gap and the permittivities, and pydefect 0.10.1 for the correction", "known_error": "Hydrogen's levels were 0.13 eV from measured ones on average in eight semiconductors."}, "notes": ["Charges from +1 to −1 were calculated, in a supercell of 48 atoms whose images lie 11.0 Å apart. There, at one mean-value k-point, away from Γ, VASP relaxed twelve defect structures with PBEsol, and then, with r²SCAN, the best at each charge that the defect held. A relaxation stops, often at its first step in the second functional, once it is predicted to gain under 4 meV more in the first or 8 meV in the second, and that gain is counted. One that runs out of steps may have up to 50 meV left. The size correction (after Kumagai and Oba) uses a static permittivity of 12 to 22 by axis.", "Only its likeliest places were calculated, so a lower one may have been missed. Only the nearest neighbours are listed, so longer bonds may be left out.", "A shallow level's depth isn't the hybrid's own, since the model takes its mass and permittivity from the study in r²SCAN.", "The remaining notes are on the crystal's structure and ground state.", "r²SCAN puts Cu's and Ag's filled d levels too high, so such a compound's gap is typically 0.6 to 1.1 eV too narrow, and can close."], "structure": {"cell": {"a": 4.488, "b": 7.453, "c": 8.124, "beta": 93.62}, "sites": [["Cu", "2e", 0.4605, 0.25, 0.3385], ["Au", "2a", 0, 0, 0], ["Se", "2e", 0.5676, 0.25, 0.632], ["Se", "2e", 0.6541, 0.25, 0.0675], ["Se", "4f", 0.1038, 0.4995, 0.3054]], "relaxed_in": "r²SCAN", "starting_structure": "a measured one from the Crystallography Open Database"}, "values": {"host_band_gap_eV": 0.4, "stable_charges": [1, 0], "transition_levels": [{"charges": "+1/0", "above_valence_band_eV": 0.38, "below_conduction_band_eV": 0.02, "kind": "shallow donor"}]}, "ground_state": {"method": "r²SCAN", "program": "our DFT code", "energy_above_hull_meV_per_atom": 0, "magnetic_order": "none"}, "notes_on_the_results": {"notes": ["VASP then ran DD-RSH-CAM on two of the defect's structures and on the perfect cell, with the atoms held. Those are the states that were stable in r²SCAN or might become so, and the hybrid hasn't tested any other charge. The valence-band top is the perfect cell's highest level, moved by r²SCAN's step from its k-point to the true top, and the gap of 0.4 eV is DD-RSH-CAM's by our DFT code. These values leave out spin–orbit coupling, which widens the ground state's gap by 0.02 eV. DD-RSH-CAM's share of exact exchange falls from 100% at short range to 6% at long range, which is the inverse of the crystal's electronic permittivity, and is half way between at 0.4 Å. Where a band edge is made of d levels whose shell isn't full, DD-RSH-CAM's gap can be far too wide: by 1 to 3 eV in the monoxides from MnO to NiO (Liu et al., 2020, J. Phys.: Condens. Matter 32, 015502). In our tests it is 0.7 eV too wide in TiO₂, whose shell is empty, and in LiCoO₂, whose cobalt has no moment, it is 6.5 eV where HSE06 gives 4.2. In our tests DD-RSH-CAM gives Cu₂O its measured gap, but makes those of CuCl, CuBr and CuI 0.5 to 0.8 eV too wide.", "As the Fermi level rises through the gap, the defect's charge goes from +1 to 0. (+1/0) is shallow: no deeper state of its electron was found, and a hydrogen-like model with a calculated band mass of 0.36 free-electron masses binds it by roughly 0.017 eV. No negative state was found to be stable in the gap.", "Counting from the valence-band top, the study from r²SCAN's energies, in HSE06's gap of 0.5 eV, has (+1/0) shallow, about 0.017 eV from the conduction-band bottom by a hydrogen-like model.", "At a charge of +1, it has 1 Se at 1.50 Å."]}, "run_times": {"this_property": ["Our DFT code, r²SCAN DFPT permittivity and Born charges with their ground state (12 atoms, 160 k-points, further k-points of its own for the field's response): 3.2 min on 16 vCPUs (AMD EPYC).", "Our DFT code, RPA@r²SCAN dielectric matrix at one q-point with its ground state (12 atoms, 2 k-points, 1,131 empty bands, 150 eV screening cutoff): 54 s on 16 vCPUs (Intel Xeon).", "Our DFT code, DD-RSH-CAM single point, 2 runs (12 atoms, 54 k-points): 2.1 to 3.3 min each on 16 vCPUs (Intel Xeon).", "Our DFT code, DD-RSH-CAM's screened stand-in single point with band energies (12 atoms, 54 k-points, bands at 8 k-points): 7.2 min on 16 vCPUs (Intel Xeon).", "Our DFT code, r²SCAN single point (12 atoms, 45 k-points): 13 s on 4 vCPUs (Intel Xeon).", "Our DFT code, HSE06 single point with band energies (12 atoms, 54 k-points, bands at 8 k-points): 5.4 min on 16 vCPUs (Intel Xeon).", "Our DFT code, HSE06 single point (12 atoms, 54 k-points): 2.1 min on 16 vCPUs (Intel Xeon).", "Our DFT code, r²SCAN single point with band energies (12 atoms, 72 k-points, bands at 4 k-points): 19 s on 4 vCPUs (Intel Xeon).", "Our DFT code, r²SCAN DFPT Γ-point phonons, permittivity and Born charges with their ground state (12 atoms, 160 k-points, further k-points of its own for the field's response): 6.1 min on 16 vCPUs (AMD EPYC).", "pydefect, finite-size charge corrections, 13 runs: 2 to 4 s each on 4 vCPUs (AMD EPYC), summing to 32 s.", "Its runs, timed or not, include those on the perfect crystal, and the semilocal search for the defect's structures."]}}